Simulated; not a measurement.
{"formula": "Ti2CoNi", "space_group": "P4/mmm", "property": "magnetocrystalline anisotropy and orbital moments", "method": {"name": "r²SCAN with spin–orbit coupling, in the projected form, by second variation, summed by tetrahedra", "program": "dft", "known_error": "On 20 ferromagnetic metals in our tests, given their measured structures and orders, it had the measured easy direction for 16 and the anisotropy constant within a factor of two for 10, but another order can reverse its sign. r²SCAN has no unique form for spins that can tilt. On 60 random magnets with small cells, in the DFT code but with smearing, older PAW data and coarser k-meshes, the spin–orbit part in its multicollinear form, which we trust less, differed from the projected form's by a median of 21%, and had the other sign for 6. In the projected form, second variation came within 10% of self-consistent runs for 56 of the 58 of those that had both."}, "notes": ["The anisotropy is for 0 K, and includes the dipolar energy. We haven't tested the orbital moments against measurements.", "The remaining notes are on the crystal's structure and ground state.", "r²SCAN puts the magnetic metals Cr, Fe and Co too low in energy beside many of their compounds, so one that has been made can seem unstable, most of all where that element is among its competing phases.", "r²SCAN can give a metal moments that are too large, or that the real one lacks, and can choose the wrong order."], "caution": "The crystal's structure or ground state is in some doubt; see the notes after the results.", "structure": {"cell": {"a": 4.238, "c": 2.977}, "sites": [["Ti", "2e", 0, 0.5, 0.5], ["Co", "1a", 0, 0, 0], ["Ni", "1c", 0.5, 0.5, 0]], "relaxed_in": "r²SCAN", "starting_structure": "a calculated one from the Alexandria database"}, "values": {"anisotropy_constant_MJ_per_m3": -0.073, "anisotropy_energy_meV_per_magnetic_atom": -0.025, "easy_plane_at_right_angles_to": "c", "direction_is_clear_of_the_k_point_error": true, "orbital_moments_μB": {"spins along c": {"Ti": -0.004, "Co": 0.047}, "spins along b": {"Ti": -0.015, "Co": 0.046}}}, "ground_state": {"method": "r²SCAN", "program": "dft", "energy_above_hull_meV_per_atom": 47, "magnetic_order": "antiferromagnetic"}, "notes_on_the_results": {"notes": ["In the calculated order, spins are parallel out to 2.98 Å, and opposed in half of the Co–Co pairs at 4.24 Å and in half at 5.18 Å. The real crystal's pattern can be another.", "Spin–orbit coupling is added to the collinear state by second variation. In r²SCAN the spin moments within atomic spheres are Ti ±0.22 and 0.00; Co ±1.50 μB.", "The spins lie in the plane at right angles to c. Along c they cost 0.0245 meV per magnetic atom more, so K = −0.073 MJ/m³, to within about 0.018 from the k-points and how they are summed. The order has less symmetry than the crystal, and this is for the domain whose spins are reversed by the shortest step along b and kept by that along a.", "In meV per magnetic atom, the energy along b less that along c is made of −0.0362 from spin–orbit coupling in second variation with smearing, +0.0000 from removing the smearing and +0.0117 from the dipolar fields between the atoms (without a sample's shape). Half the change in each element's spin–orbit energy is Ti −0.0027, Co −0.0222, Ni −0.0108. That splits what two elements cause together equally between them, and would add up to the first part if second order were exact.", "Orbital moments are means over a site's atoms, projected on orthogonalised (Löwdin) atomic orbitals, in second variation, and positive where parallel to the atom's spin.", "The dipolar part is summed over the spin density of the run without spin–orbit coupling. It leaves out each atom's field on itself, taking an atom to be all the points that lie nearest to it.", "In its projected form, r²SCAN sees the spin density only along the direction that is being tested, so a tilt of the spins away from that direction has no exchange field.", "The finest k-mesh has 3,920 points. The directions' energies are summed on it by tetrahedra, which have no smearing but converge more slowly with the k-mesh. The density, the spin and orbital moments and the elements' shares have a Gaussian smearing of 0.1 eV. The PAW data and the cutoff, of 561 eV, are the defaults of the DFT code.", "The remaining notes are on the crystal's structure and ground state.", "Another structure of this formula, one from the Materials Project in space group P4/mmm too but with its atoms arranged differently, lies 8 meV per atom below the crystal."]}, "run_times": {"this_property": ["r²SCAN single point (8 atoms, 490 k-points, spin-polarised): 59 s on 4 vCPUs (Intel Xeon).", "NumPy and SciPy, dipolar sum over the spin density: 5 s on 4 vCPUs (Intel Xeon).", "r²SCAN single point with force-theorem magnetic anisotropy, continued from the converged state (8 atoms, 490 k-points, 3,920-point k-mesh for the non-self-consistent bands, spin-polarised): 11 min on 4 vCPUs (Intel Xeon).", "Together these used 46 vCPU-minutes."]}}